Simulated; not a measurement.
{"formula": "AgInGeS3", "space_group": "Cmcm", "property": "electric field gradients and quadrupole couplings", "method": {"name": "r²SCAN", "program": "dft", "known_error": "In our tests on 74 crystals, 83 quadrupole couplings of various elements lay typically 10% from the measured ones, and within 25% four times in five, though small ones can be far off."}, "notes": ["The gradients are for atoms at rest. Vzz is the tensor's principal value of largest size. A coupling is the size of eQVzz/h, for the isotope's tabulated quadrupole moment Q (Stone, IAEA, INDC(NDS)-0833, 2021). A site's number counts its element's sites in the structure's order.", "Spin–orbit coupling is left out, which can move the gradients at and beside In. In our tests it moved some heavy elements' by next to nothing, and Bi's in Bi₂Se₃ by over half.", "The remaining notes are on the crystal's structure and ground state.", "r²SCAN puts Cu's and Ag's filled d levels too high, so such a compound's gap is typically 0.6 to 1.1 eV too narrow, and can close."], "caution": "Some of these results are doubtful; see the notes after them.", "values": {"sites": {"Ag": {"Vzz_1e21_V_per_m2": -17.5, "asymmetry": 0.06}, "In": {"Vzz_1e21_V_per_m2": 12.1, "asymmetry": 0.03, "Vzz_axis": "along c", "isotope": "115In", "quadrupole_coupling_size_MHz": 226, "highest_NQR_line_MHz": 37.7}, "Ge": {"Vzz_1e21_V_per_m2": 9.88, "asymmetry": 0.87, "isotope": "73Ge", "quadrupole_coupling_size_MHz": 46.8, "highest_NQR_line_MHz": 7.3}, "S1": {"Vzz_1e21_V_per_m2": -5.84, "asymmetry": 0.68, "isotope": "33S", "quadrupole_coupling_size_MHz": 9.81, "highest_NQR_line_MHz": 5.26}, "S2": {"Vzz_1e21_V_per_m2": 3.59, "asymmetry": 0.04, "isotope": "33S", "quadrupole_coupling_size_MHz": 6.02, "highest_NQR_line_MHz": 3.01}}}, "structure": {"cell": {"a": 3.696, "b": 13.785, "c": 10.234}, "sites": [["Ag", "4c", 0, 0.3324, 0.25], ["In", "4a", 0, 0, 0], ["Ge", "4c", 0, 0.6694, 0.25], ["S", "4c", 0, 0.0527, 0.25], ["S", "8f", 0, 0.3693, 0.0187]], "relaxed_in": "r²SCAN", "starting_structure": "a calculated one from the Open Quantum Materials Database"}, "ground_state": {"method": "r²SCAN", "program": "dft", "energy_above_hull_meV_per_atom": 97, "magnetic_order": "none"}, "notes_on_the_results": {"notes": ["Among the atoms of In, Vzz lies along 2 different directions.", "By Löwdin's projections, In's p orbital along the axis of Vzz holds 0.50 electrons, and the two across it 0.55 each on average. These counts move charge from anions to cations, so they compare only between sites with like neighbours, and to about 0.03 electron. In our tests an imbalance of under 0.2 electron followed the gradient poorly.", "Where the asymmetry is near 1, Vzz's sign and axis say little."]}, "run_times": {"this_property": ["r²SCAN single point with electric field gradients (12 atoms, 160 k-points): 22 s on 4 vCPUs (AMD EPYC).", "r²SCAN single point (12 atoms, 160 k-points): 22 s on 4 vCPUs (AMD EPYC).", "Together these used 2.9 vCPU-minutes."]}}